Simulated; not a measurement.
{"formula": "LaTa3O9", "space_group": "Pnma", "property": "point defect", "of": {"defect": "Mg on La's site"}, "method": {"name": "DD-RSH-CAM supercell at one k-point, with the atoms held where r²SCAN left them after a search in PBEsol, and corrected for its size", "program": "VASP 6.6.1, with our DFT code for the band gap and the permittivities, and pydefect 0.10.1 for the correction", "known_error": "Four deep acceptors' levels were 0.4 to 1.2 eV deeper than measured."}, "notes": ["Charges from +3 to −1 were calculated, in a supercell of 104 atoms whose images lie 10.1 Å apart. There, at one mean-value k-point, away from Γ, VASP relaxed 14 defect structures with PBEsol, and then, with r²SCAN, the best at each charge that the defect held. A relaxation stops, often at its first step in the second functional, once it is predicted to gain under 4 meV more in the first or 8 meV in the second, and that gain is counted. One that runs out of steps may have up to 50 meV left. The size correction (after Kumagai and Oba) uses a static permittivity taken as 30 to over 200 by axis. In our DFT code's perturbation theory with r²SCAN a polar vibration is too near zero in frequency to fix the permittivity, and that vibration is taken as real and very soft.", "This Mg has no valence electron left to give once the defect's charge is −1, so at +1 the further holes are on the host's atoms. Only the nearest neighbours are listed, so longer bonds may be left out.", "The remaining notes are on the crystal's structure and ground state.", "In a wide-gap oxide of Ti, V, Nb, Ta, Mo or W, the gap in r²SCAN is typically 0 to 15% below the measured edge of absorption, by our tests."], "caution": "Some of these results are doubtful; see the notes after them.", "structure": {"cell": {"a": 6.589, "b": 7.685, "c": 12.528}, "sites": [["La", "4c", 0.0486, 0.25, 0.5231], ["Ta", "4a", 0, 0, 0], ["Ta", "8d", 0.2188, 0.0022, 0.2836], ["O", "4c", 0.1918, 0.25, 0.3186], ["O", "4c", 0.2938, 0.25, 0.7959], ["O", "4c", 0.4364, 0.25, 0.5204], ["O", "8d", 0.0271, 0.0327, 0.1565], ["O", "8d", 0.0899, 0.017, 0.6657], ["O", "8d", 0.2165, 0.5278, 0.4568]], "relaxed_in": "r²SCAN", "starting_structure": "a measured one from the Crystallography Open Database"}, "values": {"host_band_gap_eV": 5.28, "stable_charges": null, "transition_levels": [{"charges": "+1/-1", "above_valence_band_eV": null, "below_conduction_band_eV": null}]}, "ground_state": {"method": "r²SCAN", "program": "our DFT code", "energy_above_hull_meV_per_atom": 0, "magnetic_order": "none"}, "notes_on_the_results": {"notes": ["VASP then ran DD-RSH-CAM on four of the defect's structures and on the perfect cell, with the atoms held. Those are the states that were stable in r²SCAN or might become so, and the hybrid hasn't tested any other charge. The valence-band top is the perfect cell's highest level, moved by r²SCAN's step from its k-point to the true top, and the gap of 5.3 eV is DD-RSH-CAM's by our DFT code. These values leave out spin–orbit coupling, which narrows the ground state's gap by 0.03 eV. DD-RSH-CAM's share of exact exchange falls from 100% at short range to 19% at long range, which is the inverse of the crystal's electronic permittivity, and is half way between at 0.3 Å. Where a band edge is made of d levels whose shell isn't full, DD-RSH-CAM's gap can be far too wide: by 1 to 3 eV in the monoxides from MnO to NiO (Liu et al., 2020, J. Phys.: Condens. Matter 32, 015502). In our tests it is 0.7 eV too wide in TiO₂, whose shell is empty, and in LiCoO₂, whose cobalt has no moment, it is 6.5 eV where HSE06 gives 4.2.", "The study in r²SCAN has these doubts. A hole traps itself beside it by 0.66 eV, and in the perfect crystal by 0.54 eV, so the defect hardly binds it, and the energy and levels at a charge of 0 aren't counted. The hybrid ran only on its structures, so a level beside a charge of 0 isn't settled here either.", "As the Fermi level rises through the gap, the defect's charge seems to go from +1 to −1. (+1/−1) isn't settled, and came out 1.40 eV above the valence-band top and 3.88 eV below the conduction-band bottom. It takes more than one electron at once, but there the charge 0 lies 0.09 eV higher, so near that a negative U isn't shown.", "Counting from the valence-band top, the study from r²SCAN's energies, in HSE06's gap of 4.3 eV, has (+1/0) at 0.66 eV; (0/−1) at 0.66 eV. That puts (+1/0) 3.63 eV and (0/−1) 3.63 eV below HSE06's conduction-band bottom. That study's energy at a charge of 0 isn't plain r²SCAN's, whose self-interaction tends to spread a carrier. The trapped hole's energy is taken from its orbital, as calculated in the same structure without that carrier. Not all of that study's levels are settled.", "At a charge of −1, it has 5 O at 2.09 to 2.22 Å, where La had 9 O at 2.46 to 2.82 Å (of which 4 O are now 3.02 to 3.63 Å away), and lies 0.8 Å off the site. At a charge of +1, it has 5 O at 2.01 to 2.36 Å, where La had 9 O at 2.46 to 2.82 Å (of which 4 O are now 2.86 to 3.28 Å away), and lies 0.6 Å off the site, and one O atom has moved 1.1 Å towards the defect's site, and two O have formed a bond of 1.46 Å.", "At a charge of 0, DD-RSH-CAM leaves a force of 1.5 eV/Å, net of any in the perfect cell, on an atom of a localised state that misses being stable by 0.09 eV, so that state might gain up to some tenths of an eV by relaxing. With self-interaction taken out, the study in r²SCAN traps a hole 0.66 eV from the valence-band top, at a charge of 0. Methods can differ by half an eV or more on such a carrier, even on one structure.", "Another form of this crystal is 4 meV per atom lower, so this one may be unstable to a distortion that this supercell can't hold."]}, "run_times": {"this_property": ["Our DFT code, r²SCAN DFPT permittivity and Born charges with their ground state (52 atoms, 18 k-points, further k-points of its own for the field's response): 1.9 min on 16 vCPUs (AMD EPYC).", "Our DFT code, RPA@r²SCAN dielectric matrix at one q-point with its ground state (52 atoms, 2 k-points, 2,646 empty bands, 100 eV screening cutoff): 3.9 min on 16 vCPUs (AMD EPYC).", "Our DFT code, DD-RSH-CAM single point (52 atoms, 8 k-points): 4.4 min on 16 vCPUs (AMD EPYC).", "Our DFT code, r²SCAN single point (52 atoms, 18 k-points): 13 s on 16 vCPUs (AMD EPYC).", "Our DFT code, HSE06 single point (52 atoms, 8 k-points): 3.9 min on 16 vCPUs (AMD EPYC).", "Our DFT code, r²SCAN single point with band energies (52 atoms, 32 k-points, bands at 4 k-points): 14 s on 16 vCPUs (AMD EPYC).", "Our DFT code, r²SCAN DFPT Γ-point phonons, permittivity and Born charges with their ground state (52 atoms, 18 k-points, further k-points of its own for the field's response): 5.3 min on 16 vCPUs (AMD EPYC).", "Our DFT code, r²SCAN DFPT Γ-point phonons with their ground state (52 atoms, 72 k-points): 11 min on 16 vCPUs (AMD EPYC).", "pydefect, finite-size charge corrections, 27 runs: 2 to 5 s each on 4 vCPUs, summing to 95 s.", "Its runs, timed or not, include those on the perfect crystal, and the semilocal search for the defect's structures."]}}